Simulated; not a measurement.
{"formula": "Rb3Ag2CaBr9", "space_group": "P-3m1", "property": "Bader charges", "method": {"name": "r²SCAN+rVV10, with Bader's analysis of the density", "program": "our DFT code", "known_error": "In our tests on over 100 crystals, our DFT code's and VASP's mean charges of an element differed by 0.01 e in the median, and by about 0.3 e at most, in perchlorates, where our DFT code's match a calculation with all the electrons."}, "notes": ["Sites are numbered by element in the order of the structure's list, and are given only where an element's atoms differ by 0.05 e or more.", "A Bader charge is not an oxidation state: in a salt it's usually smaller, and in an alloy it also counts how the atoms share the space.", "Our own script averages the atoms' charges, and gives any maximum of the density on a bond between two like atoms of a non-metal or metalloid to those atoms.", "Electrons between the atoms, as in an electride, count as an atom's unless the density has a maximum there."], "caution": "The crystal's structure or ground state is in some doubt; see the notes after the results.", "values": {"mean_charges_e": {"Rb": 0.88, "Ag": 0.68, "Ca": 1.52, "Br": -0.61}, "charges_of_unlike_sites_e": {"Br1": -0.48, "Br2": -0.68}, "mean_basin_volumes_Å3": {"Rb": 31.0, "Ag": 16.7, "Ca": 12.9, "Br": 38.0}}, "structure": {"cell": {"a": 7.664, "c": 9.461}, "sites": [["Rb", "1a", 0, 0, 0], ["Rb", "2d", "1/3", "2/3", 0.3354], ["Ag", "2d", "1/3", "2/3", 0.8436], ["Ca", "1b", 0, 0, 0.5], ["Br", "3e", 0.5, 0, 0], ["Br", "6i", 0.1699, 0.8301, 0.6753]], "relaxed_in": "r²SCAN+rVV10", "starting_structure": "a calculated one from the Alexandria database"}, "ground_state": {"method": "r²SCAN+rVV10", "program": "our DFT code", "energy_above_hull_meV_per_atom": 55, "magnetic_order": "none"}, "notes_on_the_results": {"notes": ["The remaining notes are on the crystal's structure and ground state.", "The ground state's Fermi level lies about 0.2 eV below a gap of about 3.3 eV, with 2 holes between them for every 15 atoms.", "By the formula's charges, there are holes on its Ag or its anions, which r²SCAN+rVV10 may spread too far. So the real crystal may have moments or a gap, as most other salts with such holes do in our calculations."]}, "run_times": {"this_property": ["Our DFT code, r²SCAN+rVV10 single point with Bader charges (15 atoms, 243 k-points): 15 s on 16 vCPUs (Intel Xeon)."]}}